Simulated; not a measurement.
{"formula": "Sb2Se3", "space_group": "Pnma", "property": "the electronic permittivity and Born charges in a chosen functional, on the same structure", "method": {"name": "the electrons' response, starting from the crystal as relaxed in r²SCAN+rVV10", "program": "our DFT code", "settings": {"functional": "pbesol"}, "run_in": "PBEsol", "as_run": ["Our DFT code calculated the response to a field by perturbation theory in PBEsol, on the structure from r²SCAN+rVV10."], "by_quantity": ["birefringence: PBEsol, on the structure from r²SCAN+rVV10, of the electrons alone, at long wavelengths; in size", "electronic permittivity: PBEsol, on the structure from r²SCAN+rVV10", "refractive index: PBEsol, on the structure from r²SCAN+rVV10, of the electrons alone, at long wavelengths"], "in_general": "Perturbation theory in the chosen functional, with no U, gives the electrons' response to a uniform field, with local fields and exchange and correlation. The structure and magnetic order stay the ground state's, so a difference between functionals is the electrons' alone. Against about 20 crystals' measurements, the mean permittivity in PBEsol was typically 10% high, in r²SCAN 4% high and in HSE06 2% off, more at narrow gaps. Our DFT code, or in a repeat VASP, gives the permittivity and the Born charges, and our own scripts impose the crystal's symmetry and the charges' sum rule, and take square roots for the indices."}, "notes": ["Our DFT code calculated the response to a field by perturbation theory in PBEsol, on the structure from r²SCAN+rVV10."], "structure": {"cell": {"a": 12.01, "b": 3.989, "c": 11.599}, "sites": [["Sb", "4c", 0.0302, 0.25, 0.1708], ["Sb", "4c", 0.3551, 0.25, 0.9615], ["Se", "4c", 0.053, 0.25, 0.6287], ["Se", "4c", 0.2105, 0.25, 0.306], ["Se", "4c", 0.372, 0.25, 0.5541]], "relaxed_in": "r²SCAN+rVV10", "starting_structure": "a measured one from the Crystallography Open Database"}, "values": {"electronic_permittivity_in_PBEsol": 17.95, "refractive_index_in_PBEsol": 4.236, "birefringence_in_PBEsol": 1.185}, "notes_on_the_results": {"notes": ["Electronic permittivity ε∞, with the ions held: 11.80 along a, 21.35 along b and 20.69 along c, with a mean of 17.95. Well below the gap and above the vibrations, the mean gives a refractive index of 4.236, and the birefringence is 1.185.", "Born charges in e, as means over directions: Sb1 +4.74 (principal values +1.66, +5.49 and +7.06), Sb2 +4.50 (principal values +2.28, +4.21 and +7.00), Se1 −3.12 (principal values −4.26, −3.84 and −1.26), Se2 −2.80 (principal values −3.87, −3.41 and −1.11), Se3 −3.32 (principal values −4.78, −3.97 and −1.22)."]}, "run_times": {"this_calculation": ["Our DFT code, PBEsol single point (20 atoms, 40 k-points): 35 s on 4 vCPUs (Intel Xeon).", "Our DFT code, PBEsol DFPT permittivity and Born charges with their ground state (20 atoms, 40 k-points, 1,408-point k-mesh for the field's response in a reduced basis): 12 min on 32 vCPUs (AMD EPYC).", "Together these used 6.7 vCPU-hours."]}}